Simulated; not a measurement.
{"formula": "MgV2O6", "space_group": "C2/m", "property": "relaxed structure and ground state", "method": {"name": "optB86b-vdW", "program": "VASP 6.6.1", "in_general": "The crystal is relaxed with density functional theory in VASP, a plane-wave PAW code, using optB86b-vdW, a nonlocal van der Waals functional, with spin. DFT starts from a learned potential's guess (PET-MAD or PET-OMat) where that lies near the starting structure, and from the starting structure too where the guess goes far. A few collinear magnetic orders are tried wherever a moment survives, and the relaxation keeps the starting symmetry unless such an order lowers it. All this is at 0 K, for perfectly ordered crystals, without zero-point energy, spin–orbit coupling or a Hubbard U. VASP gives the energies, forces and stresses, and our own optimiser moves the atoms and the cell, with the stress corrected for the finite cutoff."}, "structure": {"cell": {"a": 9.328, "b": 3.466, "c": 6.737, "beta": 112.91}, "sites": [["Mg", "2a", 0, 0, 0], ["V", "4i", 0.1894, 0, 0.653], ["O", "4i", 0.0339, 0, 0.7189], ["O", "4i", 0.3106, 0, 0.439], ["O", "4i", 0.346, 0, 0.8868]], "relaxed_in": "optB86b-vdW", "starting_structure": "a measured one from the Crystallography Open Database", "before_relaxation": {"space_group": "C2/m", "cell": {"a": 9.279, "b": 3.502, "c": 6.731, "beta": 111.77}, "sites": [["Mg", "2a", 0, 0, 0], ["V", "4i", 0.1949, 0, 0.6564], ["O", "4i", 0.0393, 0, 0.7236], ["O", "4i", 0.307, 0, 0.4348], ["O", "4i", 0.3483, 0, 0.8867]]}}, "values": {"volume_Å3_per_atom": 11.15, "density_g_per_cm3": 3.68, "formation_energy_eV_per_atom": -2.612, "band_gap_eV": 2.56, "least_direct_gap_eV": 2.57, "magnetic_order": "none"}, "measured": ["Measured at an unlisted temperature: a = 9.279 Å, b = 3.502 Å, c = 6.731 Å and β = 111.77° (Ng and Calvo, Canadian Journal of Chemistry 50, 3619, 1972; COD 1522587). The relaxed volume is 1.2% smaller. In the measured cell, the relaxed fractional coordinates put every atom within 0.05 Å of its measured place."], "notes_on_the_results": {"notes": ["Relaxed MgV₂O₆: space group C2/m, 9 atoms in the primitive cell, 11.15 Å³ per atom, 3.68 g/cm³", "Neighbours: Mg has 6 O (2 at 2.04 and 4 at 2.19 Å) [MgO₆ octahedron, angles 75 to 105°]. V has 5 O (4 at 1.67 to 1.84 and 1 at 2.15 Å) [distorted VO₅ square pyramid; 1 more O at 2.56 Å]. O1 has 1 V at 1.67 Å and 1 Mg at 2.04 Å. O2 has 3 V (2 at 1.84 and 1 at 2.15 Å, the nearest two 141° apart). O3 has 1 V at 1.68 Å and 2 Mg at 2.19 Å. The shortest V–V distance is 3.22 Å, Mg–V 3.40 Å and Mg–Mg 3.47 Å.", "DFT ends in this structure both from the starting structure and from a learned potential's guess.", "Formation energy: −2.612 eV per atom, from hcp Mg (space group P6_3/mmc), bcc V (space group Im-3m) and O₂ molecules.", "Magnetism: no moments survive from a start with parallel spins.", "Band gap (optB86b-vdW): 2.56 eV, indirect, from a point near k = (0.48, 0.37, 0.35) to a point near k = (0.56, 0.38, −0.57). At their nearest, the two edges' k-points lie 0.12 Å⁻¹ apart. The least direct gap is 2.57 eV, at a point near k = (0.52, 0.38, −0.62). Here k is in the reciprocal axes of the conventional cell."]}, "run_times": {"this_calculation": ["VASP, optB86b-vdW single point, 3 runs (9 atoms): from 53 s (60 k-points, spin-polarised, light settings) to 1.7 min (240 k-points) on 16 vCPUs, summing to 3.6 min.", "The learned potential PET-OMat, finite-difference Hessian to precondition DFT's relaxation, 3 runs (9 atoms): 7 to 12 s each on 4 vCPUs (AMD EPYC), summing to 29 s.", "VASP, optB86b-vdW relaxation, 3 runs (9 atoms): from 80 s (30 k-points, 4 steps) to 9.2 min (50 k-points, 21 steps) on 16 vCPUs (AMD EPYC), summing to 12 min.", "VASP, optB86b-vdW single point with band energies (9 atoms, 108 k-points, bands at 340 k-points): 3.0 min on 16 vCPUs (AMD EPYC).", "Together these used 5.1 vCPU-hours."]}}